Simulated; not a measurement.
{"formula": "Sr2Mg16Al", "space_group": "R3m", "property": "Bader charges", "method": {"name": "r²SCAN, with Bader's analysis of the density", "program": "our DFT code", "known_error": "In our tests on over 100 crystals, our DFT code's and VASP's mean charges of an element differed by 0.01 e in the median, and by about 0.3 e at most, in perchlorates, where our DFT code's match a calculation with all the electrons."}, "notes": ["A Bader charge is not an oxidation state: in a salt it's usually smaller, and in an alloy it also counts how the atoms share the space.", "Our own script averages the atoms' charges, and gives any maximum of the density on a bond between two like atoms of a non-metal or metalloid to those atoms.", "Electrons between the atoms, as in an electride, count as an atom's unless the density has a maximum there."], "caution": "Some of these results are doubtful; see the notes after them.", "values": {"mean_charges_e": {"Sr": 1.28, "Mg": null, "Al": -2.19}, "mean_basin_volumes_Å3": {"Sr": 23.6, "Mg": 17.2, "Al": 45.1}, "electrons_outside_the_atoms_per_formula_unit": null}, "structure": {"cell": {"a": 10.406, "c": 15.353}, "sites": [["Sr", "3a", 0, 0, 0], ["Sr", "3a", 0, 0, 0.3325], ["Mg", "3a", 0, 0, 0.5785], ["Mg", "9b", 0.1658, 0.8342, 0.1546], ["Mg", "9b", 0.1685, 0.8315, 0.5008], ["Mg", "9b", 0.1661, 0.8339, 0.8463], ["Mg", "18c", 0.0001, 0.2948, 0.6676], ["Al", "3a", 0, 0, 0.7689]], "relaxed_in": "r²SCAN", "starting_structure": "a calculated one from the Alexandria database"}, "ground_state": {"method": "r²SCAN", "program": "our DFT code", "energy_above_hull_meV_per_atom": 17, "magnetic_order": "none"}, "notes_on_the_results": {"notes": ["The density has maxima away from the nuclei, whose 10.86 electrons per formula unit belong to no atom.", "Some are so faint that a small change of the density could remove them. Mg has +0.66 e with them and about −0.02 without, so its charge is not settled.", "The basins leave out 24% of the cell, where the density is under 0.001 electrons per bohr³ or belongs to no atom."]}, "run_times": {"this_property": ["Our DFT code, r²SCAN single point with Bader charges (19 atoms, 200 k-points): 52 s on 16 vCPUs (AMD EPYC)."]}}